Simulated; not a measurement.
{"formula": "Sr3GaN3", "space_group": "P6_3/m", "property": "quasiparticle band gap", "method": {"name": "G₀W₀ from r²SCAN, without phonons or spin–orbit coupling, but for the values that name the coupling", "program": "dft", "known_error": "In our tests on 44 semiconductors without heavy atoms, none an oxide, G₀W₀ from r²SCAN missed the measured band gap by 0.15 eV on average, and was more often too wide."}, "notes": ["For the gap with spin–orbit coupling, each band edge is moved as the coupling moves it in r²SCAN.", "The DFT code gives the quasiparticle levels, and our own scripts extrapolate them in plane waves and k-points and interpolate them onto a denser mesh of k-points."], "structure": {"cell": {"a": 7.57, "c": 5.408}, "sites": [["Sr", "6h", 0.358, 0.0719, 0.25], ["Ga", "2c", "1/3", "2/3", 0.25], ["N", "6h", 0.0956, 0.693, 0.25]], "relaxed_in": "r²SCAN", "starting_structure": "a measured one from the Crystallography Open Database"}, "values": {"band_gap_eV": 1.43, "gap_type": "indirect", "valence_top_at": "K", "conduction_bottom_at": "Γ", "least_direct_gap_eV": 1.53, "least_direct_gap_at": "Γ", "numerical_error_eV": 0.07, "quasiparticle_weight_at_valence_top": 0.71, "quasiparticle_weight_at_conduction_bottom": 0.78, "gap_between_the_same_states_in_r²SCAN_eV": 0.89, "gap_between_the_same_states_with_bare_exchange_eV": 7.0, "band_gap_with_spin_orbit_eV": 1.43, "least_direct_gap_with_spin_orbit_eV": 1.53}, "ground_state": {"method": "r²SCAN", "program": "dft", "energy_above_hull_meV_per_atom": 0, "band_gap_eV": 0.89, "magnetic_order": "none"}, "notes_on_the_results": {"notes": ["On 45 k-points, with the screening and the empty bands cut off at 100 eV, G₀W₀'s gap is an unconverged 1.08 eV. Extrapolating the mesh, from 27 and 45 points, changes that by +0.01 eV. Extrapolating the basis, by runs with harder PAW files and cutoffs of up to 260 eV on a coarser mesh, and by a remainder that is fitted to higher cutoffs in small cells, changes it by +0.35 eV. The numerical error is about ±0.07 eV, mostly from the basis.", "Spin–orbit coupling changes r²SCAN's gap by under 0.02 eV."]}, "run_times": {"this_property": ["G₀W₀@r²SCAN quasiparticle energies with their ground state, 4 runs (14 atoms): from 13 s (2 k-points, 667 bands, 100 eV screening cutoff) to 78 s (2 k-points, 1,358 bands, 165 eV screening cutoff) on 4 vCPUs, summing to 3.1 min.", "G₀W₀@r²SCAN quasiparticle energies with their ground state, 2 runs (14 atoms): 25 s (45 k-points, 667 bands, 100 eV screening cutoff) and 45 s (2 k-points, 2,621 bands, 260 eV screening cutoff) on 16 vCPUs (Intel Xeon).", "r²SCAN single point with band energies (14 atoms, 96 k-points, bands at 9 k-points): 5 s on 4 vCPUs (AMD EPYC 9R45).", "r²SCAN+SOC single point with band energies (14 atoms, 80 k-points, with a search for the band edges over many further k-points): 6 s on 16 vCPUs (AMD EPYC).", "Together these used 33 vCPU-minutes."]}}